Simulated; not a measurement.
{"material": "amorphous Si₀.₉Dy₀.₁O₁.₁₉N₀.₅₁ on 4H-SiC", "family": "amorphous insulators on GaN and silicon carbide", "design": {"channel": "4H-SiC", "host": "Si", "guest": "Dy", "share": 0.1, "nitrogen": 0.3}, "what": "one periodic stack of amorphous Si₀.₉Dy₀.₁O₁.₁₉N₀.₅₁ and 4H-SiC(0001), with two interfaces", "formula": "Dy4C120H24N24O56Si157", "method": "Quenched from the melt with the learned potential PET-MAD, and partly relaxed in r²SCAN (our DFT code) with the channel's inner planes held. The barriers use this stack's line-up, HSE06 edges for the channel, and dielectric-dependent PBE0 edges for the vibrating glass. The channel is two mirrored halves, whose backs are capped with hydrogen and face each other across a gap.", "check_against_measurements": {"summary": "Barriers for holes were compared with 18 photoemission values from three groups, mostly of simple oxides on GaN. A change of insulator within one group's values was 0.63 eV off, against 1.03 eV for predicting no change, but among the metal oxides alone it was hardly better than predicting no change. Barriers for electrons failed the same check (1.6 eV off, no better than no change), and oxynitrides, the interface's own dipole and the other properties are unchecked.", "properties": {"barrier for holes": {"bar": "missed, with an error in a change of 0.63 eV, where 0.5 was allowed and predicting no change gives 1.03", "least_change_taken_as_resolved": "0.65 eV"}}, "failed": {"barrier for electrons": "an error in a change of 1.63 eV, against a bar of 0.50 and 1.60 for predicting no change"}}, "known_limit": "Against 12 measured cases on GaN and SiC, ten of this method's conduction edges were within about 0.8 eV, as often high as low. MgO's was about 3 eV too low, and that of an oxide of Al and Ti 1.5 eV too high. So a change in the barrier for electrons between insulators was no better than predicting none. Where our DFT code holds a lanthanide's 4f shell in the core, it uses pslibrary's PAW files with an added f projector. That projector was set by agreement with VASP, so a repeat in VASP isn't wholly independent.", "caveats": ["The learned potential treated Dy as Y. DFT has Dy with its 4f shell in the core, so the edges leave out any 4f levels.", "By our own rule, a cell is partly crystallised if its cations' strongest Bragg peak is over half a perfect crystal's. Glassy ones have 0.15 to 0.4 of it, and some lie between.", "The hybrid's gaps of these glasses can miss those of real films by about 2 eV either way. Silica's is 9.9 eV against a measured 8.9 (Afanas'ev and Stesmans, 2000), and MgO's barriers on GaN are 2.3 eV for holes and 0.1 for electrons, against a measured 1.2 and 2.8 (Supardan and colleagues, 2019)."], "against_photoemission": "This very pair wasn't compared. In the check's SiO₂ on 4H-SiC, the insulator's conduction edge over the channel's valence edge is 0.13 eV above one group's measured value, and the barrier for holes is 0.88 eV above one group's measured value. Nitrogen moves the valence edge, and this design may miss by another amount.", "quench_ps": 13.8, "partly_crystallised": false, "strongest_bragg_peak_of_the_cations": 0.259, "barriers_ev": {"electrons": 2.232, "holes": 1.484}, "r2scan_gap_at_one_k_point_ev": 0.031, "largest_force_left_ev_angstrom": 0.14, "structure_from_learned_potential": {"lattice_angstrom": [[9.228, 5.328, 0.0], [-9.228, 5.328, 0.0], [0.0, 0.0, 45.674]], "sites_fractional": [["Si", 0.0074, 0.5146, 0.6026], ["Si", 0.1635, 0.8384, 0.5995], ["Si", 0.996, 0.0, 0.6004], ["Si", 0.1677, 0.3377, 0.5953], ["Si", 0.3361, 0.6786, 0.5975], ["Si", 0.3398, 0.175, 0.6015], ["Si", 0.5019, 0.511, 0.6031], ["Si", 0.6679, 0.8414, 0.6001], ["Si", 0.5052, 0.0068, 0.5994], ["Si", 0.6683, 0.3371, 0.5993], ["Si", 0.8327, 0.6719, 0.5993], ["Si", 0.8321, 0.1699, 0.5988], ["C", 0.1667, 0.6734, 0.5851], ["C", 0.3342, 0.0047, 0.5876], ["C", 0.1682, 0.1694, 0.5877], ["C", 0.3336, 0.5054, 0.5867], ["C", 0.503, 0.8404, 0.5849], ["C", 0.5024, 0.3417, 0.5873], ["C", 0.6674, 0.6718, 0.5866], ["C", 0.8358, 0.0065, 0.5855], ["C", 0.6682, 0.172, 0.5843], ["C", 0.8371, 0.5053, 0.5874], ["C", 0.9986, 0.8371, 0.5852], ["C", 0.0018, 0.3418, 0.5883], ["Si", 0.1659, 0.6678, 0.5445], ["Si", 0.3337, 0.0008, 0.5454], ["Si", 0.1669, 0.1666, 0.5449], ["Si", 0.3339, 0.5007, 0.5446], ["Si", 0.5009, 0.8351, 0.5444], ["Si", 0.5007, 0.3351, 0.5456], ["Si", 0.6668, 0.6671, 0.5453], ["Si", 0.8333, 0.0004, 0.5447], ["Si", 0.6664, 0.1669, 0.5441], ["Si", 0.8344, 0.5011, 0.5453], ["Si", 0.9992, 0.8335, 0.5445], ["Si", 0.0001, 0.3354, 0.5449], ["C", 0.1667, 0.5, 0.5312], ["C", 0.3333, 0.8333, 0.5312], ["C", 0.1667, 1.0, 0.5312], ["C", 0.3333, 0.3333, 0.5312], ["C", 0.5, 0.6667, 0.5312], ["C", 0.5, 0.1667, 0.5312], ["C", 0.6667, 0.5, 0.5312], ["C", 0.8333, 0.8333, 0.5312], ["C", 0.6667, 1.0, 0.5312], ["C", 0.8333, 0.3333, 0.5312], ["C", 0.0, 0.6667, 0.5312], ["C", 0.0, 0.1667, 0.5312], ["Si", 0.1667, 0.5, 0.4897], ["Si", 0.3333, 0.8333, 0.4897], ["Si", 0.1667, 1.0, 0.4897], ["Si", 0.3333, 0.3333, 0.4897], ["Si", 0.5, 0.6667, 0.4897], ["Si", 0.5, 0.1667, 0.4897], ["Si", 0.6667, 0.5, 0.4897], ["Si", 0.8333, 0.8333, 0.4897], ["Si", 0.6667, 1.0, 0.4897], ["Si", 0.8333, 0.3333, 0.4897], ["Si", 0.0, 0.6667, 0.4897], ["Si", 0.0, 0.1667, 0.4897], ["C", 0.1667, 0.6667, 0.4759], ["C", 0.3333, 0.0, 0.4759], ["C", 0.1667, 0.1667, 0.4759], ["C", 0.3333, 0.5, 0.4759], ["C", 0.5, 0.8333, 0.4759], ["C", 0.5, 0.3333, 0.4759], ["C", 0.6667, 0.6667, 0.4759], ["C", 0.8333, 0.0, 0.4759], ["C", 0.6667, 0.1667, 0.4759], ["C", 0.8333, 0.5, 0.4759], ["C", 0.0, 0.8333, 0.4759], ["C", 0.0, 0.3333, 0.4759], ["Si", 0.1667, 0.6667, 0.4346], ["Si", 0.3333, 0.0, 0.4346], ["Si", 0.1667, 0.1667, 0.4346], ["Si", 0.3333, 0.5, 0.4346], ["Si", 0.5, 0.8333, 0.4346], ["Si", 0.5, 0.3333, 0.4346], ["Si", 0.6667, 0.6667, 0.4346], ["Si", 0.8333, 0.0, 0.4346], ["Si", 0.6667, 0.1667, 0.4346], ["Si", 0.8333, 0.5, 0.4346], ["Si", 0.0, 0.8333, 0.4346], ["Si", 0.0, 0.3333, 0.4346], ["C", 1.0, 0.5, 0.421], ["C", 0.1667, 0.8333, 0.421], ["C", 0.0, 0.0, 0.421], ["C", 0.1667, 0.3333, 0.421], ["C", 0.3333, 0.6667, 0.421], ["C", 0.3333, 0.1667, 0.421], ["C", 0.5, 0.5, 0.421], ["C", 0.6667, 0.8333, 0.421], ["C", 0.5, 1.0, 0.421], ["C", 0.6667, 0.3333, 0.421], ["C", 0.8333, 0.6667, 0.421], ["C", 0.8333, 0.1667, 0.421], ["Si", 1.0, 0.5, 0.3795], ["Si", 0.1667, 0.8333, 0.3795], ["Si", 0.0, 0.0, 0.3795], ["Si", 0.1667, 0.3333, 0.3795], ["Si", 0.3333, 0.6667, 0.3795], ["Si", 0.3333, 0.1667, 0.3795], ["Si", 0.5, 0.5, 0.3795], ["Si", 0.6667, 0.8333, 0.3795], ["Si", 0.5, 1.0, 0.3795], ["Si", 0.6667, 0.3333, 0.3795], ["Si", 0.8333, 0.6667, 0.3795], ["Si", 0.8333, 0.1667, 0.3795], ["C", 0.1667, 0.6667, 0.3657], ["C", 0.3333, 0.0, 0.3657], ["C", 0.1667, 0.1667, 0.3657], ["C", 0.3333, 0.5, 0.3657], ["C", 0.5, 0.8333, 0.3657], ["C", 0.5, 0.3333, 0.3657], ["C", 0.6667, 0.6667, 0.3657], ["C", 0.8333, 0.0, 0.3657], ["C", 0.6667, 0.1667, 0.3657], ["C", 0.8333, 0.5, 0.3657], ["C", 0.0, 0.8333, 0.3657], ["C", 0.0, 0.3333, 0.3657], ["H", 0.1667, 0.6667, 0.3423], ["H", 0.3333, 0.0, 0.3423], ["H", 0.1667, 0.1667, 0.3423], ["H", 0.3333, 0.5, 0.3423], ["H", 0.5, 0.8333, 0.3423], ["H", 0.5, 0.3333, 0.3423], ["H", 0.6667, 0.6667, 0.3423], ["H", 0.8333, 0.0, 0.3423], ["H", 0.6667, 0.1667, 0.3423], ["H", 0.8333, 0.5, 0.3423], ["H", 0.0, 0.8333, 0.3423], ["H", 0.0, 0.3333, 0.3423], ["Si", 0.0035, 0.5023, 0.9996], ["Si", 0.1652, 0.8308, 0.9999], ["Si", 0.9998, 0.0031, 0.0004], ["Si", 0.1764, 0.3365, 0.999], ["Si", 0.3357, 0.6717, 0.9996], ["Si", 0.3273, 0.1642, 0.0023], ["Si", 0.5029, 0.5042, 0.9978], ["Si", 0.6674, 0.8295, 0.9967], ["Si", 0.4983, 0.9985, 0.0017], ["Si", 0.651, 0.3209, 0.9959], ["Si", 0.8317, 0.6657, 0.0003], ["Si", 0.8365, 0.1745, 0.9986], ["C", 0.1668, 0.6676, 0.0151], ["C", 0.3317, 0.998, 0.0149], ["C", 0.1644, 0.1664, 0.0157], ["C", 0.3383, 0.5054, 0.0133], ["C", 0.5042, 0.8354, 0.0135], ["C", 0.4972, 0.3343, 0.0129], ["C", 0.6668, 0.6665, 0.0143], ["C", 0.8315, 0.0022, 0.012], ["C", 0.6662, 0.1674, 0.0131], ["C", 0.8275, 0.4925, 0.0111], ["C", 0.9997, 0.8341, 0.0134], ["C", 0.0049, 0.3359, 0.013], ["Si", 0.1668, 0.6667, 0.0553], ["Si", 0.3325, 0.9989, 0.0556], ["Si", 0.1662, 0.1669, 0.0557], ["Si", 0.3345, 0.501, 0.0545], ["Si", 0.5012, 0.8334, 0.0547], ["Si", 0.5005, 0.3346, 0.0545], ["Si", 0.6661, 0.6667, 0.0548], ["Si", 0.8324, 0.0003, 0.0541], ["Si", 0.6671, 0.1676, 0.0546], ["Si", 0.8312, 0.4975, 0.0538], ["Si", 0.0001, 0.8335, 0.0549], ["Si", 0.0013, 0.3338, 0.0545], ["C", 0.1667, 0.5, 0.0688], ["C", 0.3333, 0.8333, 0.0688], ["C", 0.1667, 1.0, 0.0688], ["C", 0.3333, 0.3333, 0.0688], ["C", 0.5, 0.6667, 0.0688], ["C", 0.5, 0.1667, 0.0688], ["C", 0.6667, 0.5, 0.0688], ["C", 0.8333, 0.8333, 0.0688], ["C", 0.6667, 1.0, 0.0688], ["C", 0.8333, 0.3333, 0.0688], ["C", 0.0, 0.6667, 0.0688], ["C", 0.0, 0.1667, 0.0688], ["Si", 0.1667, 0.5, 0.1103], ["Si", 0.3333, 0.8333, 0.1103], ["Si", 0.1667, 1.0, 0.1103], ["Si", 0.3333, 0.3333, 0.1103], ["Si", 0.5, 0.6667, 0.1103], ["Si", 0.5, 0.1667, 0.1103], ["Si", 0.6667, 0.5, 0.1103], ["Si", 0.8333, 0.8333, 0.1103], ["Si", 0.6667, 1.0, 0.1103], ["Si", 0.8333, 0.3333, 0.1103], ["Si", 0.0, 0.6667, 0.1103], ["Si", 0.0, 0.1667, 0.1103], ["C", 0.1667, 0.6667, 0.1241], ["C", 0.3333, 0.0, 0.1241], ["C", 0.1667, 0.1667, 0.1241], ["C", 0.3333, 0.5, 0.1241], ["C", 0.5, 0.8333, 0.1241], ["C", 0.5, 0.3333, 0.1241], ["C", 0.6667, 0.6667, 0.1241], ["C", 0.8333, 0.0, 0.1241], ["C", 0.6667, 0.1667, 0.1241], ["C", 0.8333, 0.5, 0.1241], ["C", 0.0, 0.8333, 0.1241], ["C", 0.0, 0.3333, 0.1241], ["Si", 0.1667, 0.6667, 0.1654], ["Si", 0.3333, 0.0, 0.1654], ["Si", 0.1667, 0.1667, 0.1654], ["Si", 0.3333, 0.5, 0.1654], ["Si", 0.5, 0.8333, 0.1654], ["Si", 0.5, 0.3333, 0.1654], ["Si", 0.6667, 0.6667, 0.1654], ["Si", 0.8333, 0.0, 0.1654], ["Si", 0.6667, 0.1667, 0.1654], ["Si", 0.8333, 0.5, 0.1654], ["Si", 0.0, 0.8333, 0.1654], ["Si", 0.0, 0.3333, 0.1654], ["C", 1.0, 0.5, 0.179], ["C", 0.1667, 0.8333, 0.179], ["C", 0.0, 0.0, 0.179], ["C", 0.1667, 0.3333, 0.179], ["C", 0.3333, 0.6667, 0.179], ["C", 0.3333, 0.1667, 0.179], ["C", 0.5, 0.5, 0.179], ["C", 0.6667, 0.8333, 0.179], ["C", 0.5, 1.0, 0.179], ["C", 0.6667, 0.3333, 0.179], ["C", 0.8333, 0.6667, 0.179], ["C", 0.8333, 0.1667, 0.179], ["Si", 1.0, 0.5, 0.2205], ["Si", 0.1667, 0.8333, 0.2205], ["Si", 0.0, 0.0, 0.2205], ["Si", 0.1667, 0.3333, 0.2205], ["Si", 0.3333, 0.6667, 0.2205], ["Si", 0.3333, 0.1667, 0.2205], ["Si", 0.5, 0.5, 0.2205], ["Si", 0.6667, 0.8333, 0.2205], ["Si", 0.5, 1.0, 0.2205], ["Si", 0.6667, 0.3333, 0.2205], ["Si", 0.8333, 0.6667, 0.2205], ["Si", 0.8333, 0.1667, 0.2205], ["C", 0.1667, 0.6667, 0.2343], ["C", 0.3333, 0.0, 0.2343], ["C", 0.1667, 0.1667, 0.2343], ["C", 0.3333, 0.5, 0.2343], ["C", 0.5, 0.8333, 0.2343], ["C", 0.5, 0.3333, 0.2343], ["C", 0.6667, 0.6667, 0.2343], ["C", 0.8333, 0.0, 0.2343], ["C", 0.6667, 0.1667, 0.2343], ["C", 0.8333, 0.5, 0.2343], ["C", 0.0, 0.8333, 0.2343], ["C", 0.0, 0.3333, 0.2343], ["H", 0.1667, 0.6667, 0.2577], ["H", 0.3333, 0.0, 0.2577], ["H", 0.1667, 0.1667, 0.2577], ["H", 0.3333, 0.5, 0.2577], ["H", 0.5, 0.8333, 0.2577], ["H", 0.5, 0.3333, 0.2577], ["H", 0.6667, 0.6667, 0.2577], ["H", 0.8333, 0.0, 0.2577], ["H", 0.6667, 0.1667, 0.2577], ["H", 0.8333, 0.5, 0.2577], ["H", 0.0, 0.8333, 0.2577], ["H", 0.0, 0.3333, 0.2577], ["O", 0.7437, 0.0415, 0.9188], ["O", 0.6978, 0.1918, 0.6822], ["O", 0.8836, 0.9226, 0.6886], ["Si", 0.3859, 0.7268, 0.7068], ["Dy", 0.5323, 0.4496, 0.8788], ["Si", 0.9054, 0.0121, 0.8569], ["N", 0.7834, 0.9995, 0.8288], ["N", 0.4193, 0.0829, 0.6896], ["Si", 0.9759, 0.4277, 0.7414], ["N", 0.032, 0.5566, 0.641], ["N", 0.0047, 0.9731, 0.8326], ["O", 0.2822, 0.2902, 0.7675], ["Si", 0.1528, 0.2839, 0.7474], ["Si", 0.1848, 0.0221, 0.8324], ["N", 0.809, 0.8586, 0.8782], ["N", 0.3293, 0.6859, 0.963], ["O", 0.2305, 0.707, 0.7877], ["Si", 0.0178, 0.7383, 0.7229], ["O", 0.9653, 0.618, 0.813], ["N", 0.31, 0.1408, 0.9652], ["O", 0.8392, 0.3017, 0.9039], ["O", 0.0427, 0.8458, 0.9045], ["O", 0.6723, 0.3181, 0.635], ["N", 0.6627, 0.8075, 0.9599], ["Si", 0.3341, 0.1695, 0.6725], ["O", 0.8272, 0.3644, 0.7605], ["O", 0.0367, 0.2644, 0.9228], ["Dy", 0.6991, 0.7463, 0.6703], ["Si", 0.6697, 0.0463, 0.8465], ["Si", 0.1023, 0.3404, 0.6901], ["O", 0.8186, 0.1773, 0.634], ["O", 0.9864, 0.9781, 0.635], ["N", 0.6285, 0.1186, 0.7393], ["Si", 0.6856, 0.6664, 0.9471], ["N", 0.2109, 0.3283, 0.9633], ["O", 0.842, 0.21, 0.9636], ["Si", 0.3883, 0.4917, 0.6674], ["Si", 0.2086, 0.6244, 0.6568], ["Si", 0.6152, 0.7707, 0.8748], ["N", 0.5449, 0.2595, 0.7859], ["O", 0.5963, 0.2731, 0.9607], ["O", 0.8445, 0.6721, 0.6364], ["Si", 0.6524, 0.2713, 0.7577], ["Si", 0.2075, 0.9915, 0.9017], ["Dy", 0.2998, 0.516, 0.9273], ["N", 0.9853, 0.1853, 0.8699], ["N", 0.2956, 0.3725, 0.8901], ["N", 0.4105, 0.3501, 0.6845], ["O", 0.149, 0.6776, 0.8478], ["O", 0.3336, 0.6607, 0.7398], ["N", 0.5594, 0.6349, 0.8503], ["O", 0.044, 0.1191, 0.7352], ["O", 0.0083, 0.5953, 0.7371], ["Si", 0.0228, 0.0332, 0.67], ["Si", 0.8706, 0.7448, 0.8929], ["O", 0.1934, 0.8985, 0.8129], ["O", 0.1833, 0.6386, 0.9167], ["Si", 0.8533, 0.911, 0.8087], ["N", 0.4985, 0.5357, 0.6388], ["N", 0.7187, 0.6293, 0.9124], ["O", 0.4359, 0.6512, 0.7965], ["O", 0.1876, 0.8662, 0.7254], ["Si", 0.376, 0.7221, 0.7739], ["Si", 0.8577, 0.2559, 0.8706], ["O", 0.9849, 0.3766, 0.7075], ["Si", 0.2581, 0.9222, 0.6932], ["Si", 0.9161, 0.9554, 0.7438], ["Si", 0.5795, 0.1639, 0.7075], ["Si", 0.9931, 0.6895, 0.6519], ["O", 0.3489, 0.186, 0.6367], ["O", 0.5146, 0.8828, 0.7695], ["O", 0.5553, 0.0751, 0.8275], ["O", 0.5313, 0.0334, 0.6348], ["O", 0.0186, 0.0276, 0.9649], ["O", 0.1581, 0.8093, 0.9641], ["Si", 0.9683, 0.5759, 0.8484], ["Si", 0.1262, 0.2453, 0.8949], ["O", 0.8832, 0.6348, 0.8683], ["O", 0.822, 0.6691, 0.9651], ["O", 0.4597, 0.641, 0.6893], ["O", 0.7233, 0.7458, 0.8017], ["O", 0.5031, 0.4661, 0.8018], ["Si", 0.6774, 0.1756, 0.6477], ["N", 0.597, 0.3177, 0.7249], ["N", 0.2191, 0.4772, 0.6662], ["O", 0.3344, 0.7032, 0.6321], ["O", 0.026, 0.5247, 0.9642], ["O", 0.4848, 0.0059, 0.9656], ["O", 0.155, 0.1154, 0.9155], ["O", 0.9195, 0.4068, 0.8521], ["O", 0.5779, 0.9041, 0.868], ["Si", 0.4031, 0.301, 0.7912], ["O", 0.2189, 0.3698, 0.7172], ["O", 0.9382, 0.9736, 0.7787], ["N", 0.3715, 0.0374, 0.9164], ["O", 0.5301, 0.884, 0.7107], ["O", 0.0708, 0.37, 0.7603], ["Si", 0.5584, 0.6291, 0.814], ["O", 0.6711, 0.8551, 0.6344], ["Si", 0.5152, 0.2046, 0.824], ["Si", 0.1709, 0.1615, 0.9521], ["Si", 0.5564, 0.424, 0.7066], ["O", 0.5292, 0.5219, 0.9615], ["O", 0.756, 0.9368, 0.7393], ["Si", 0.1691, 0.6709, 0.9501], ["Si", 0.1425, 0.7295, 0.814], ["O", 0.1353, 0.8273, 0.6353], ["O", 0.5873, 0.322, 0.8494], ["O", 0.5087, 0.6988, 0.9038], ["O", 0.9281, 0.8105, 0.7362], ["O", 0.2284, 0.0263, 0.8668], ["O", 0.9792, 0.7053, 0.6866], ["Dy", 0.5295, 0.8815, 0.9298], ["Si", 0.4408, 0.1208, 0.9486], ["N", 0.1722, 0.0156, 0.6792], ["Si", 0.6169, 0.957, 0.7415], ["Si", 0.8609, 0.1999, 0.9285], ["N", 0.0645, 0.2029, 0.669], ["N", 0.2673, 0.7548, 0.6844], ["O", 0.6683, 0.5871, 0.7045], ["N", 0.3337, 0.1769, 0.819]]}, "structure_after_r2scan": {"lattice_angstrom": [[9.228, 5.328, 0.0], [-9.228, 5.328, 0.0], [0.0, 0.0, 45.674]], "sites_fractional": [["Si", 0.0061, 0.5089, 0.6024], ["Si", 0.1622, 0.8331, 0.5998], ["Si", 0.9956, 0.9963, 0.6004], ["Si", 0.1684, 0.3356, 0.5946], ["Si", 0.3349, 0.6739, 0.5978], ["Si", 0.338, 0.1692, 0.6017], ["Si", 0.5003, 0.5046, 0.6031], ["Si", 0.667, 0.8373, 0.6005], ["Si", 0.5043, 0.0029, 0.5995], ["Si", 0.6675, 0.3331, 0.5998], ["Si", 0.8322, 0.6679, 0.5997], ["Si", 0.8322, 0.1662, 0.5988], ["C", 0.1663, 0.6696, 0.5853], ["C", 0.333, 0.0004, 0.5878], ["C", 0.1678, 0.1667, 0.5878], ["C", 0.3341, 0.5029, 0.5864], ["C", 0.5019, 0.8367, 0.5854], ["C", 0.5012, 0.3366, 0.5876], ["C", 0.6666, 0.6678, 0.5871], ["C", 0.8351, 0.0027, 0.5858], ["C", 0.668, 0.1689, 0.5845], ["C", 0.8358, 0.5015, 0.5875], ["C", 0.9981, 0.8335, 0.5854], ["C", 0.0015, 0.3377, 0.5879], ["Si", 0.1659, 0.6673, 0.5446], ["Si", 0.3334, 0.9998, 0.5455], ["Si", 0.1669, 0.1663, 0.5449], ["Si", 0.3339, 0.5003, 0.5445], ["Si", 0.5006, 0.8346, 0.5447], ["Si", 0.5006, 0.3341, 0.5457], ["Si", 0.6668, 0.6665, 0.5456], ["Si", 0.833, 0.9997, 0.5449], ["Si", 0.6663, 0.1664, 0.5443], ["Si", 0.8342, 0.5005, 0.5455], ["Si", 0.9989, 0.8328, 0.5447], ["Si", 0.0001, 0.3347, 0.5447], ["C", 0.1667, 0.5, 0.5312], ["C", 0.3333, 0.8333, 0.5312], ["C", 0.1667, 1.0, 0.5312], ["C", 0.3333, 0.3333, 0.5312], ["C", 0.5, 0.6667, 0.5312], ["C", 0.5, 0.1667, 0.5312], ["C", 0.6667, 0.5, 0.5312], ["C", 0.8333, 0.8333, 0.5312], ["C", 0.6667, 1.0, 0.5312], ["C", 0.8333, 0.3333, 0.5312], ["C", 0.0, 0.6667, 0.5312], ["C", 0.0, 0.1667, 0.5312], ["Si", 0.1667, 0.5, 0.4897], ["Si", 0.3333, 0.8333, 0.4897], ["Si", 0.1667, 1.0, 0.4897], ["Si", 0.3333, 0.3333, 0.4897], ["Si", 0.5, 0.6667, 0.4897], ["Si", 0.5, 0.1667, 0.4897], ["Si", 0.6667, 0.5, 0.4897], ["Si", 0.8333, 0.8333, 0.4897], ["Si", 0.6667, 1.0, 0.4897], ["Si", 0.8333, 0.3333, 0.4897], ["Si", 0.0, 0.6667, 0.4897], ["Si", 0.0, 0.1667, 0.4897], ["C", 0.1667, 0.6667, 0.4759], ["C", 0.3333, 0.0, 0.4759], ["C", 0.1667, 0.1667, 0.4759], ["C", 0.3333, 0.5, 0.4759], ["C", 0.5, 0.8333, 0.4759], ["C", 0.5, 0.3333, 0.4759], ["C", 0.6667, 0.6667, 0.4759], ["C", 0.8333, 0.0, 0.4759], ["C", 0.6667, 0.1667, 0.4759], ["C", 0.8333, 0.5, 0.4759], ["C", 0.0, 0.8333, 0.4759], ["C", 0.0, 0.3333, 0.4759], ["Si", 0.1667, 0.6667, 0.4346], ["Si", 0.3333, 0.0, 0.4346], ["Si", 0.1667, 0.1667, 0.4346], ["Si", 0.3333, 0.5, 0.4346], ["Si", 0.5, 0.8333, 0.4346], ["Si", 0.5, 0.3333, 0.4346], ["Si", 0.6667, 0.6667, 0.4346], ["Si", 0.8333, 0.0, 0.4346], ["Si", 0.6667, 0.1667, 0.4346], ["Si", 0.8333, 0.5, 0.4346], ["Si", 0.0, 0.8333, 0.4346], ["Si", 0.0, 0.3333, 0.4346], ["C", 1.0, 0.5, 0.421], ["C", 0.1667, 0.8333, 0.421], ["C", 0.0, 0.0, 0.421], ["C", 0.1667, 0.3333, 0.421], ["C", 0.3333, 0.6667, 0.421], ["C", 0.3333, 0.1667, 0.421], ["C", 0.5, 0.5, 0.421], ["C", 0.6667, 0.8333, 0.421], ["C", 0.5, 1.0, 0.421], ["C", 0.6667, 0.3333, 0.421], ["C", 0.8333, 0.6667, 0.421], ["C", 0.8333, 0.1667, 0.421], ["Si", 1.0, 0.5, 0.3795], ["Si", 0.1667, 0.8333, 0.3795], ["Si", 0.0, 0.0, 0.3795], ["Si", 0.1667, 0.3333, 0.3795], ["Si", 0.3333, 0.6667, 0.3795], ["Si", 0.3333, 0.1667, 0.3795], ["Si", 0.5, 0.5, 0.3795], ["Si", 0.6667, 0.8333, 0.3795], ["Si", 0.5, 1.0, 0.3795], ["Si", 0.6667, 0.3333, 0.3795], ["Si", 0.8333, 0.6667, 0.3795], ["Si", 0.8333, 0.1667, 0.3795], ["C", 0.1667, 0.6667, 0.3657], ["C", 0.3333, 0.0, 0.3657], ["C", 0.1667, 0.1667, 0.3657], ["C", 0.3333, 0.5, 0.3657], ["C", 0.5, 0.8333, 0.3657], ["C", 0.5, 0.3333, 0.3657], ["C", 0.6667, 0.6667, 0.3657], ["C", 0.8333, 0.0, 0.3657], ["C", 0.6667, 0.1667, 0.3657], ["C", 0.8333, 0.5, 0.3657], ["C", 0.0, 0.8333, 0.3657], ["C", 0.0, 0.3333, 0.3657], ["H", 0.1667, 0.6667, 0.3423], ["H", 0.3333, 0.0, 0.3423], ["H", 0.1667, 0.1667, 0.3423], ["H", 0.3333, 0.5, 0.3423], ["H", 0.5, 0.8333, 0.3423], ["H", 0.5, 0.3333, 0.3423], ["H", 0.6667, 0.6667, 0.3423], ["H", 0.8333, 0.0, 0.3423], ["H", 0.6667, 0.1667, 0.3423], ["H", 0.8333, 0.5, 0.3423], ["H", 0.0, 0.8333, 0.3423], ["H", 0.0, 0.3333, 0.3423], ["Si", 0.0022, 0.4998, 0.9996], ["Si", 0.1643, 0.8278, 0.0004], ["Si", 0.9983, 0.9989, 0.001], ["Si", 0.1738, 0.3323, 0.9996], ["Si", 0.3343, 0.668, 0.0], ["Si", 0.3271, 0.1614, 0.0026], ["Si", 0.5018, 0.5008, 0.999], ["Si", 0.6649, 0.8265, 0.9978], ["Si", 0.4981, 0.996, 0.002], ["Si", 0.6509, 0.3184, 0.9964], ["Si", 0.8312, 0.6639, 0.0006], ["Si", 0.8343, 0.1706, 0.9991], ["C", 0.1655, 0.6644, 0.0151], ["C", 0.3311, 0.9954, 0.0148], ["C", 0.1634, 0.1633, 0.0157], ["C", 0.3366, 0.5015, 0.0133], ["C", 0.5023, 0.8324, 0.0137], ["C", 0.4967, 0.3316, 0.0131], ["C", 0.6661, 0.6639, 0.0146], ["C", 0.8305, 0.9994, 0.0121], ["C", 0.6656, 0.1648, 0.0133], ["C", 0.8271, 0.4911, 0.0109], ["C", 0.999, 0.8315, 0.0135], ["C", 0.003, 0.3331, 0.0129], ["Si", 0.1666, 0.6662, 0.0554], ["Si", 0.3324, 0.9985, 0.0556], ["Si", 0.166, 0.1664, 0.0559], ["Si", 0.3341, 0.5003, 0.0547], ["Si", 0.5009, 0.833, 0.055], ["Si", 0.5002, 0.3339, 0.0547], ["Si", 0.6661, 0.6664, 0.0551], ["Si", 0.832, 0.9995, 0.0544], ["Si", 0.6669, 0.1671, 0.0548], ["Si", 0.8312, 0.4972, 0.0539], ["Si", 0.0, 0.833, 0.055], ["Si", 0.0012, 0.3335, 0.0546], ["C", 0.1667, 0.5, 0.0688], ["C", 0.3333, 0.8333, 0.0688], ["C", 0.1667, 1.0, 0.0688], ["C", 0.3333, 0.3333, 0.0688], ["C", 0.5, 0.6667, 0.0688], ["C", 0.5, 0.1667, 0.0688], ["C", 0.6667, 0.5, 0.0688], ["C", 0.8333, 0.8333, 0.0688], ["C", 0.6667, 1.0, 0.0688], ["C", 0.8333, 0.3333, 0.0688], ["C", 0.0, 0.6667, 0.0688], ["C", 0.0, 0.1667, 0.0688], ["Si", 0.1667, 0.5, 0.1103], ["Si", 0.3333, 0.8333, 0.1103], ["Si", 0.1667, 1.0, 0.1103], ["Si", 0.3333, 0.3333, 0.1103], ["Si", 0.5, 0.6667, 0.1103], ["Si", 0.5, 0.1667, 0.1103], ["Si", 0.6667, 0.5, 0.1103], ["Si", 0.8333, 0.8333, 0.1103], ["Si", 0.6667, 1.0, 0.1103], ["Si", 0.8333, 0.3333, 0.1103], ["Si", 0.0, 0.6667, 0.1103], ["Si", 0.0, 0.1667, 0.1103], ["C", 0.1667, 0.6667, 0.1241], ["C", 0.3333, 0.0, 0.1241], ["C", 0.1667, 0.1667, 0.1241], ["C", 0.3333, 0.5, 0.1241], ["C", 0.5, 0.8333, 0.1241], ["C", 0.5, 0.3333, 0.1241], ["C", 0.6667, 0.6667, 0.1241], ["C", 0.8333, 0.0, 0.1241], ["C", 0.6667, 0.1667, 0.1241], ["C", 0.8333, 0.5, 0.1241], ["C", 0.0, 0.8333, 0.1241], ["C", 0.0, 0.3333, 0.1241], ["Si", 0.1667, 0.6667, 0.1654], ["Si", 0.3333, 0.0, 0.1654], ["Si", 0.1667, 0.1667, 0.1654], ["Si", 0.3333, 0.5, 0.1654], ["Si", 0.5, 0.8333, 0.1654], ["Si", 0.5, 0.3333, 0.1654], ["Si", 0.6667, 0.6667, 0.1654], ["Si", 0.8333, 0.0, 0.1654], ["Si", 0.6667, 0.1667, 0.1654], ["Si", 0.8333, 0.5, 0.1654], ["Si", 0.0, 0.8333, 0.1654], ["Si", 0.0, 0.3333, 0.1654], ["C", 1.0, 0.5, 0.179], ["C", 0.1667, 0.8333, 0.179], ["C", 0.0, 0.0, 0.179], ["C", 0.1667, 0.3333, 0.179], ["C", 0.3333, 0.6667, 0.179], ["C", 0.3333, 0.1667, 0.179], ["C", 0.5, 0.5, 0.179], ["C", 0.6667, 0.8333, 0.179], ["C", 0.5, 1.0, 0.179], ["C", 0.6667, 0.3333, 0.179], ["C", 0.8333, 0.6667, 0.179], ["C", 0.8333, 0.1667, 0.179], ["Si", 1.0, 0.5, 0.2205], ["Si", 0.1667, 0.8333, 0.2205], ["Si", 0.0, 0.0, 0.2205], ["Si", 0.1667, 0.3333, 0.2205], ["Si", 0.3333, 0.6667, 0.2205], ["Si", 0.3333, 0.1667, 0.2205], ["Si", 0.5, 0.5, 0.2205], ["Si", 0.6667, 0.8333, 0.2205], ["Si", 0.5, 1.0, 0.2205], ["Si", 0.6667, 0.3333, 0.2205], ["Si", 0.8333, 0.6667, 0.2205], ["Si", 0.8333, 0.1667, 0.2205], ["C", 0.1667, 0.6667, 0.2343], ["C", 0.3333, 0.0, 0.2343], ["C", 0.1667, 0.1667, 0.2343], ["C", 0.3333, 0.5, 0.2343], ["C", 0.5, 0.8333, 0.2343], ["C", 0.5, 0.3333, 0.2343], ["C", 0.6667, 0.6667, 0.2343], ["C", 0.8333, 0.0, 0.2343], ["C", 0.6667, 0.1667, 0.2343], ["C", 0.8333, 0.5, 0.2343], ["C", 0.0, 0.8333, 0.2343], ["C", 0.0, 0.3333, 0.2343], ["H", 0.1667, 0.6667, 0.2577], ["H", 0.3333, 0.0, 0.2577], ["H", 0.1667, 0.1667, 0.2577], ["H", 0.3333, 0.5, 0.2577], ["H", 0.5, 0.8333, 0.2577], ["H", 0.5, 0.3333, 0.2577], ["H", 0.6667, 0.6667, 0.2577], ["H", 0.8333, 0.0, 0.2577], ["H", 0.6667, 0.1667, 0.2577], ["H", 0.8333, 0.5, 0.2577], ["H", 0.0, 0.8333, 0.2577], ["H", 0.0, 0.3333, 0.2577], ["O", 0.7354, 0.0173, 0.9211], ["O", 0.694, 0.1804, 0.6825], ["O", 0.8777, 0.8935, 0.6884], ["Si", 0.3806, 0.7054, 0.7072], ["Dy", 0.5231, 0.4258, 0.8781], ["Si", 0.9005, 0.9902, 0.8571], ["N", 0.7769, 0.9745, 0.8295], ["N", 0.413, 0.0613, 0.6901], ["Si", 0.9701, 0.4084, 0.7425], ["N", 0.0286, 0.5441, 0.6409], ["N", 0.9988, 0.9489, 0.8334], ["O", 0.2811, 0.2768, 0.7684], ["Si", 0.1495, 0.2666, 0.7482], ["Si", 0.1798, 0.9998, 0.833], ["N", 0.8036, 0.8375, 0.8789], ["N", 0.3276, 0.6791, 0.9632], ["O", 0.2298, 0.6859, 0.7891], ["Si", 0.0144, 0.7184, 0.7234], ["O", 0.9625, 0.598, 0.8141], ["N", 0.3085, 0.138, 0.9652], ["O", 0.8301, 0.2755, 0.9041], ["O", 0.0384, 0.828, 0.9055], ["O", 0.672, 0.3128, 0.6355], ["N", 0.6502, 0.7965, 0.9604], ["Si", 0.3289, 0.1483, 0.6727], ["O", 0.8203, 0.3411, 0.7613], ["O", 0.0307, 0.2418, 0.9235], ["Dy", 0.6858, 0.7273, 0.67], ["Si", 0.6634, 0.0241, 0.8465], ["Si", 0.0964, 0.3239, 0.6916], ["O", 0.8203, 0.1742, 0.6343], ["O", 0.9872, 0.9747, 0.635], ["N", 0.6203, 0.0965, 0.7395], ["Si", 0.6796, 0.6571, 0.9474], ["N", 0.2057, 0.3201, 0.9631], ["O", 0.8393, 0.2013, 0.9638], ["Si", 0.3802, 0.4676, 0.6674], ["Si", 0.2026, 0.6046, 0.6568], ["Si", 0.6102, 0.7524, 0.8762], ["N", 0.5396, 0.2395, 0.7865], ["O", 0.5935, 0.2675, 0.9612], ["O", 0.8425, 0.6641, 0.6369], ["Si", 0.6456, 0.2503, 0.7579], ["Si", 0.203, 0.9743, 0.9023], ["Dy", 0.2969, 0.5087, 0.9268], ["N", 0.9788, 0.1628, 0.8707], ["N", 0.2902, 0.3566, 0.891], ["N", 0.4037, 0.3283, 0.685], ["O", 0.1454, 0.6532, 0.849], ["O", 0.3294, 0.6406, 0.7403], ["N", 0.5514, 0.616, 0.8516], ["O", 0.0448, 0.0998, 0.737], ["O", 0.0024, 0.5761, 0.7387], ["Si", 0.0163, 0.0103, 0.6706], ["Si", 0.8677, 0.7253, 0.8934], ["O", 0.1913, 0.8756, 0.8147], ["O", 0.1909, 0.6425, 0.9166], ["Si", 0.8473, 0.8851, 0.8093], ["N", 0.4937, 0.5204, 0.6392], ["N", 0.7127, 0.6145, 0.9131], ["O", 0.4321, 0.6283, 0.7969], ["O", 0.1844, 0.8462, 0.726], ["Si", 0.374, 0.7015, 0.7743], ["Si", 0.8509, 0.2325, 0.8705], ["O", 0.9795, 0.3597, 0.7086], ["Si", 0.2522, 0.9004, 0.6935], ["Si", 0.9141, 0.9359, 0.7444], ["Si", 0.5736, 0.1443, 0.7077], ["Si", 0.99, 0.6763, 0.652], ["O", 0.3415, 0.171, 0.6371], ["O", 0.5154, 0.8604, 0.7699], ["O", 0.5476, 0.0506, 0.8278], ["O", 0.5318, 0.0279, 0.635], ["O", 0.0143, 0.0202, 0.9652], ["O", 0.1585, 0.8057, 0.9644], ["Si", 0.965, 0.5544, 0.8492], ["Si", 0.1212, 0.2259, 0.8952], ["O", 0.8798, 0.612, 0.8698], ["O", 0.8188, 0.6685, 0.9653], ["O", 0.4486, 0.6144, 0.6901], ["O", 0.7177, 0.7189, 0.8033], ["O", 0.4952, 0.4404, 0.8054], ["Si", 0.6777, 0.1701, 0.6478], ["N", 0.5891, 0.2971, 0.7254], ["N", 0.2089, 0.4519, 0.6656], ["O", 0.3301, 0.6858, 0.6328], ["O", 0.0267, 0.5212, 0.964], ["O", 0.4851, 0.0008, 0.9657], ["O", 0.1508, 0.0989, 0.9155], ["O", 0.9126, 0.3845, 0.8528], ["O", 0.5734, 0.887, 0.8697], ["Si", 0.3974, 0.2793, 0.792], ["O", 0.2148, 0.3548, 0.7182], ["O", 0.9305, 0.9482, 0.7795], ["N", 0.3677, 0.023, 0.9176], ["O", 0.5278, 0.8606, 0.7109], ["O", 0.0652, 0.3501, 0.7614], ["Si", 0.5519, 0.6064, 0.8149], ["O", 0.6688, 0.8473, 0.635], ["Si", 0.5087, 0.1813, 0.8242], ["Si", 0.1654, 0.151, 0.9519], ["Si", 0.5527, 0.4046, 0.7063], ["O", 0.525, 0.5179, 0.9622], ["O", 0.7566, 0.9224, 0.7394], ["Si", 0.1696, 0.6677, 0.9503], ["Si", 0.1406, 0.707, 0.8152], ["O", 0.1309, 0.8149, 0.6356], ["O", 0.5787, 0.2942, 0.8507], ["O", 0.5052, 0.6844, 0.9055], ["O", 0.9251, 0.7907, 0.7371], ["O", 0.2232, 0.0073, 0.8676], ["O", 0.9798, 0.6872, 0.6872], ["Dy", 0.5093, 0.8705, 0.9281], ["Si", 0.4402, 0.1154, 0.949], ["N", 0.167, 0.9951, 0.6795], ["Si", 0.6142, 0.9372, 0.7414], ["Si", 0.8538, 0.1784, 0.9293], ["N", 0.0529, 0.1768, 0.674], ["N", 0.2624, 0.7328, 0.685], ["O", 0.6662, 0.5668, 0.7034], ["N", 0.3275, 0.154, 0.8196]]}, "definitions": "The barrier for holes is the channel's valence edge less the insulator's, and that for electrons is the insulator's conduction edge less the channel's. By our own rule, the glass's valence edge passes over one filled level for every 20 anions, which in oxides usually puts it 0.2 to 0.7 eV under the highest, and with nitrogen can put it further. Its conduction edge passes over up to as many empty levels that are spread over fewer than ten atoms.", "run_times": ["r²SCAN and HSE06 on the channel's crystal in our DFT code (8 atoms): 8 s on 16 vCPUs (Intel Xeon).", "melt, quench and vibrations of the glass with PET-MAD, 6 runs (116 atoms): 1,328 to 1,406 s each on 4 vCPUs (Intel Xeon).", "r²SCAN relaxation of the glass in our DFT code, 6 runs (116 atoms): 171 to 316 s each on 16 vCPUs (Intel Xeon).", "levels of the glass in our DFT code, once with HSE06 and twice with dielectric-dependent PBE0, 6 runs (116 atoms): 232 to 389 s each on 16 vCPUs (Intel Xeon).", "melt and quench of the insulator on the channel with PET-MAD, 10 runs (289 atoms): 1,387 to 4,582 s each on 16 vCPUs (AMD EPYC).", "r²SCAN relaxation of the stack in our DFT code, 10 runs (385 atoms): 155 to 353 s each on 16 vCPUs (Intel Xeon)."]}